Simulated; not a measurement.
{"formula": "NaGa(TeO3)2", "space_group": "Pbca", "property": "band gap", "method": {"name": "HSE06, without phonons or spin–orbit coupling, but for the values that name the coupling", "program": "dft", "known_error": "In our tests on crystals other than halides to which it gave 4 to 6 eV, HSE06 missed 14 measured band gaps by 0.4 eV on average, nearly always too narrow, and 28 edges of absorption by as much, either way."}, "notes": ["The change that spin–orbit coupling makes to the gap is from HSE06 made self-consistent with it."], "structure": {"cell": {"a": 7.846, "b": 13.359, "c": 10.347}, "sites": [["Na", "8c", 0.1752, 0.1424, 0.2446], ["Ga", "8c", 0.193, 0.0195, 0.5027], ["Te", "8c", 0.0478, 0.0743, 0.7894], ["Te", "8c", 0.0794, 0.734, 0.9913], ["O", "8c", 0.0003, 0.0084, 0.6282], ["O", "8c", 0.0739, 0.7355, 0.812], ["O", "8c", 0.1286, 0.1629, 0.4752], ["O", "8c", 0.1325, 0.5409, 0.3765], ["O", "8c", 0.1805, 0.5463, 0.6601], ["O", "8c", 0.2346, 0.6274, 0.021]], "relaxed_in": "r²SCAN", "starting_structure": "a calculated one from the Materials Project"}, "values": {"band_gap_eV": 4.36, "gap_type": "direct", "valence_top_at": "Γ", "conduction_bottom_at": "Γ", "least_direct_gap_eV": 4.36, "band_gap_with_spin_orbit_eV": 4.32, "least_direct_gap_with_spin_orbit_eV": 4.32}, "ground_state": {"method": "r²SCAN", "program": "dft", "energy_above_hull_meV_per_atom": 0, "band_gap_eV": 3.6, "band_gap_with_spin_orbit_eV": 3.56, "magnetic_order": "none"}, "run_times": {"this_property": ["HSE06 single point with band energies, 2 runs (80 atoms, 4 k-points): 64 s (bands at 1 k-point) and 1.9 min (bands at 7 k-points) on 32 vCPUs (Intel Xeon).", "HSE06+SOC single point with band energies (80 atoms, 4 k-points, bands at 1 k-point): 7.5 min on 32 vCPUs (Intel Xeon).", "Together these used 5.6 vCPU-hours."]}}